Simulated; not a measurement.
{"formula": "LaNb7O19", "space_group": "P321", "property": "infrared spectrum", "method": {"name": "r²SCAN, from the harmonic vibrations at Γ and the Born charges", "program": "dft", "known_error": "In our tests of r²SCAN on 200 measured infrared and Raman lines of 41 crystals, half of the frequencies were within 1.6% and nine in ten within 7%, soft ones worst, but no intensity was compared with a measurement."}, "notes": ["By symmetry, the optical modes are 25A1, seen in Raman spectra alone; 28A2, seen in infrared spectra alone; and 53E, seen in both Raman and infrared spectra.", "Only a few kinds of bond are examined in naming a mode's motion, so it may also stretch others.", "The lines are at their harmonic, transverse frequencies. Stability away from Γ wasn't calculated. Intensities are areas, averaged over directions and for a mole of the formula as it's written. A relative one has the largest as 100, and is null where symmetry forbids the line. Brackets give the direction of the field that is absorbed. Only the main shares of the kinetic energy are given.", "The remaining notes are on the crystal's structure and ground state.", "The gap in r²SCAN is typically 20 to 30% too narrow, by our tests."], "caution": "Some of these results are doubtful; see the notes after them.", "structure": {"cell": {"a": 6.255, "c": 20.11}, "sites": [["La", "2d", "1/3", "2/3", 0.1537], ["Nb", "2d", "1/3", "2/3", 0.8414], ["Nb", "3e", 0.6448, 0, 0], ["Nb", "3f", 0.359, 0, 0.5], ["Nb", "6g", 0.0004, 0.359, 0.3124], ["O", "2d", "1/3", "2/3", 0.0226], ["O", "2d", "1/3", "2/3", 0.2854], ["O", "2d", "1/3", "2/3", 0.511], ["O", "2d", "1/3", "2/3", 0.6821], ["O", "3e", 0.2429, 0, 0], ["O", "3f", 0.757, 0, 0.5], ["O", "6g", -0.0002, 0.7546, 0.6927], ["O", "6g", 0.0347, 0.4133, 0.4032], ["O", "6g", 0.0537, 0.4287, 0.7907], ["O", "6g", 0.0575, 0.6206, 0.9058]], "relaxed_in": "r²SCAN", "starting_structure": "a measured one from the Crystallography Open Database"}, "values": {"infrared_active_lines": 81, "strongest_line_cm-1": 151, "its_intensity_km_per_mol": 4646, "total_intensity_km_per_mol": 58650, "highest_polar_longitudinal_frequency_cm-1": 976, "lines": [{"frequency_cm-1": 46, "symmetry": "E (⊥ c)", "relative_intensity": 0, "raman_active": true, "kinetic_energy": "Nb 90%"}, {"frequency_cm-1": 51, "symmetry": "E (⊥ c)", "relative_intensity": 1, "raman_active": true, "kinetic_energy": "Nb 76%, O 16%"}, {"frequency_cm-1": 68, "symmetry": "E (⊥ c)", "relative_intensity": 0, "raman_active": true, "kinetic_energy": "Nb 71%, O 17%"}, {"frequency_cm-1": 78, "symmetry": "E (⊥ c)", "relative_intensity": 3, "raman_active": true, "kinetic_energy": "Nb 68%, La 22%"}, {"frequency_cm-1": 92, "symmetry": "A2 (∥ c)", "relative_intensity": 41, "raman_active": false, "kinetic_energy": "La 42%, Nb 41%, O 17%"}, {"frequency_cm-1": 101, "symmetry": "E (⊥ c)", "relative_intensity": 13, "raman_active": true, "kinetic_energy": "Nb 48%, La 46%"}, {"frequency_cm-1": 108, "symmetry": "A1", "relative_intensity": null, "raman_active": true, "kinetic_energy": "La 76%"}, {"frequency_cm-1": 110, "symmetry": "E (⊥ c)", "relative_intensity": 1, "raman_active": true, "kinetic_energy": "Nb 69%, La 23%"}, {"frequency_cm-1": 126, "symmetry": "A2 (∥ c)", "relative_intensity": 0, "raman_active": false, "kinetic_energy": "Nb 58%, O 28%"}, {"frequency_cm-1": 134, "symmetry": "A1", "relative_intensity": null, "raman_active": true, "kinetic_energy": "O 48%, Nb 38%"}, {"frequency_cm-1": 143, "symmetry": "E (⊥ c)", "relative_intensity": 97, "raman_active": true, "kinetic_energy": "O 68%, Nb 29%"}, {"frequency_cm-1": 145, "symmetry": "E (⊥ c)", "relative_intensity": 9, "raman_active": true, "kinetic_energy": "O 55%, Nb 40%"}, {"frequency_cm-1": 151, "symmetry": "A2 (∥ c)", "relative_intensity": 100, "raman_active": false, "kinetic_energy": "O 67%, Nb 17%, La 16%"}, {"frequency_cm-1": 154, "symmetry": "E (⊥ c)", "relative_intensity": 37, "raman_active": true, "kinetic_energy": "O 73%, Nb 20%"}, {"frequency_cm-1": 163, "symmetry": "A1", "relative_intensity": null, "raman_active": true, "kinetic_energy": "O 78%, Nb 22%"}, {"frequency_cm-1": 165, "symmetry": "E (⊥ c)", "relative_intensity": 11, "raman_active": true, "kinetic_energy": "O 65%, Nb 27%"}, {"frequency_cm-1": 168, "symmetry": "E (⊥ c)", "relative_intensity": 53, "raman_active": true, "kinetic_energy": "O 62%, Nb 23%"}, {"frequency_cm-1": 170, "symmetry": "A2 (∥ c)", "relative_intensity": 32, "raman_active": false, "kinetic_energy": "O 83%"}, {"frequency_cm-1": 178, "symmetry": "E (⊥ c)", "relative_intensity": 7, "raman_active": true, "kinetic_energy": "O 61%, Nb 38%"}, {"frequency_cm-1": 183, "symmetry": "E (⊥ c)", "relative_intensity": 6, "raman_active": true, "kinetic_energy": "O 70%, Nb 27%"}, {"frequency_cm-1": 188, "symmetry": "E (⊥ c)", "relative_intensity": 0, "raman_active": true, "kinetic_energy": "O 69%, Nb 27%"}, {"frequency_cm-1": 197, "symmetry": "A1", "relative_intensity": null, "raman_active": true, "kinetic_energy": "Nb 70%, O 30%"}, {"frequency_cm-1": 199, "symmetry": "A2 (∥ c)", "relative_intensity": 2, "raman_active": false, "kinetic_energy": "Nb 57%, O 43%"}, {"frequency_cm-1": 203, "symmetry": "E (⊥ c)", "relative_intensity": 11, "raman_active": true, "kinetic_energy": "O 54%, Nb 35%"}, {"frequency_cm-1": 204, "symmetry": "A1", "relative_intensity": null, "raman_active": true, "kinetic_energy": "Nb 54%, O 46%"}, {"frequency_cm-1": 208, "symmetry": "A2 (∥ c)", "relative_intensity": 0, "raman_active": false, "kinetic_energy": "O 93%"}, {"frequency_cm-1": 214, "symmetry": "A2 (∥ c)", "relative_intensity": 29, "raman_active": false, "kinetic_energy": "O 60%, Nb 39%"}, {"frequency_cm-1": 216, "symmetry": "A1", "relative_intensity": null, "raman_active": true, "kinetic_energy": "O 54%, Nb 46%"}, {"frequency_cm-1": 224, "symmetry": "E (⊥ c)", "relative_intensity": 1, "raman_active": true, "kinetic_energy": "O 70%, Nb 30%"}, {"frequency_cm-1": 226, "symmetry": "A1", "relative_intensity": null, "raman_active": true, "kinetic_energy": "Nb 54%, O 46%"}, {"frequency_cm-1": 230, "symmetry": "A2 (∥ c)", "relative_intensity": 24, "raman_active": false, "kinetic_energy": "O 86%"}, {"frequency_cm-1": 232, "symmetry": "E (⊥ c)", "relative_intensity": 3, "raman_active": true, "kinetic_energy": "O 84%"}, {"frequency_cm-1": 233, "symmetry": "E (⊥ c)", "relative_intensity": 26, "raman_active": true, "kinetic_energy": "O 57%, Nb 37%"}, {"frequency_cm-1": 234, "symmetry": "A1", "relative_intensity": null, "raman_active": true, "kinetic_energy": "O 76%, Nb 24%"}, {"frequency_cm-1": 247, "symmetry": "E (⊥ c)", "relative_intensity": 2, "raman_active": true, "kinetic_energy": "O 82%, Nb 18%"}, {"frequency_cm-1": 255, "symmetry": "E (⊥ c)", "relative_intensity": 0, "raman_active": true, "kinetic_energy": "O 67%, Nb 31%"}, {"frequency_cm-1": 255, "symmetry": "A2 (∥ c)", "relative_intensity": 4, "raman_active": false, "kinetic_energy": "O 63%, Nb 36%"}, {"frequency_cm-1": 264, "symmetry": "A1", "relative_intensity": null, "raman_active": true, "kinetic_energy": "Nb 63%, O 34%"}, {"frequency_cm-1": 272, "symmetry": "E (⊥ c)", "relative_intensity": 9, "raman_active": true, "kinetic_energy": "O 73%, Nb 25%"}, {"frequency_cm-1": 276, "symmetry": "A1", "relative_intensity": null, "raman_active": true, "kinetic_energy": "O 53%, Nb 43%"}, {"frequency_cm-1": 283, "symmetry": "A2 (∥ c)", "relative_intensity": 6, "raman_active": false, "kinetic_energy": "Nb 53%, O 47%"}, {"frequency_cm-1": 283, "symmetry": "E (⊥ c)", "relative_intensity": 50, "raman_active": true, "kinetic_energy": "O 67%, Nb 32%"}, {"frequency_cm-1": 290, "symmetry": "A2 (∥ c)", "relative_intensity": 20, "raman_active": false, "kinetic_energy": "Nb 67%, O 31%"}, {"frequency_cm-1": 300, "symmetry": "A2 (∥ c)", "relative_intensity": 27, "raman_active": false, "kinetic_energy": "Nb 50%, O 49%"}, {"frequency_cm-1": 302, "symmetry": "A1", "relative_intensity": null, "raman_active": true, "kinetic_energy": "O 79%, Nb 21%"}, {"frequency_cm-1": 307, "symmetry": "E (⊥ c)", "relative_intensity": 10, "raman_active": true, "kinetic_energy": "O 77%, Nb 22%"}, {"frequency_cm-1": 309, "symmetry": "E (⊥ c)", "relative_intensity": 12, "raman_active": true, "kinetic_energy": "O 86%"}, {"frequency_cm-1": 311, "symmetry": "A1", "relative_intensity": null, "raman_active": true, "kinetic_energy": "O 59%, Nb 41%"}, {"frequency_cm-1": 314, "symmetry": "A2 (∥ c)", "relative_intensity": 14, "raman_active": false, "kinetic_energy": "Nb 69%, O 31%"}, {"frequency_cm-1": 317, "symmetry": "E (⊥ c)", "relative_intensity": 3, "raman_active": true, "kinetic_energy": "O 64%, Nb 36%"}, {"frequency_cm-1": 323, "symmetry": "E (⊥ c)", "relative_intensity": 2, "raman_active": true, "kinetic_energy": "Nb 65%, O 35%"}, {"frequency_cm-1": 324, "symmetry": "A1", "relative_intensity": null, "raman_active": true, "kinetic_energy": "O 97%"}, {"frequency_cm-1": 331, "symmetry": "A2 (∥ c)", "relative_intensity": 7, "raman_active": false, "kinetic_energy": "O 84%, Nb 16%"}, {"frequency_cm-1": 337, "symmetry": "E (⊥ c)", "relative_intensity": 0, "raman_active": true, "kinetic_energy": "Nb 51%, O 48%"}, {"frequency_cm-1": 340, "symmetry": "E (⊥ c)", "relative_intensity": 3, "raman_active": true, "kinetic_energy": "O 79%, Nb 21%"}, {"frequency_cm-1": 347, "symmetry": "A1", "relative_intensity": null, "raman_active": true, "kinetic_energy": "O 70%, Nb 30%"}, {"frequency_cm-1": 351, "symmetry": "E (⊥ c)", "relative_intensity": 5, "raman_active": true, "kinetic_energy": "O 51%, Nb 49%"}, {"frequency_cm-1": 352, "symmetry": "A2 (∥ c)", "relative_intensity": 3, "raman_active": false, "kinetic_energy": "O 77%, Nb 23%"}, {"frequency_cm-1": 353, "symmetry": "E (⊥ c)", "relative_intensity": 55, "raman_active": true, "kinetic_energy": "O 84%, Nb 16%"}, {"frequency_cm-1": 358, "symmetry": "E (⊥ c)", "relative_intensity": 9, "raman_active": true, "kinetic_energy": "O 64%, Nb 36%"}, {"frequency_cm-1": 358, "symmetry": "A2 (∥ c)", "relative_intensity": 16, "raman_active": false, "kinetic_energy": "O 73%, Nb 27%"}, {"frequency_cm-1": 361, "symmetry": "E (⊥ c)", "relative_intensity": 3, "raman_active": true, "kinetic_energy": "O 67%, Nb 33%"}, {"frequency_cm-1": 373, "symmetry": "A2 (∥ c)", "relative_intensity": 0, "raman_active": false, "kinetic_energy": "O 70%, Nb 30%"}, {"frequency_cm-1": 374, "symmetry": "E (⊥ c)", "relative_intensity": 1, "raman_active": true, "kinetic_energy": "O 69%, Nb 30%"}, {"frequency_cm-1": 386, "symmetry": "E (⊥ c)", "relative_intensity": 4, "raman_active": true, "kinetic_energy": "O 88%", "motion": "stretches Nb–O"}, {"frequency_cm-1": 396, "symmetry": "A2 (∥ c)", "relative_intensity": 1, "raman_active": false, "kinetic_energy": "O 95%"}, {"frequency_cm-1": 398, "symmetry": "E (⊥ c)", "relative_intensity": 2, "raman_active": true, "kinetic_energy": "O 96%", "motion": "stretches Nb–O"}, {"frequency_cm-1": 402, "symmetry": "E (⊥ c)", "relative_intensity": 71, "raman_active": true, "kinetic_energy": "O 85%, Nb 15%", "motion": "stretches Nb–O"}, {"frequency_cm-1": 404, "symmetry": "A1", "relative_intensity": null, "raman_active": true, "kinetic_energy": "O 97%"}, {"frequency_cm-1": 425, "symmetry": "E (⊥ c)", "relative_intensity": 1, "raman_active": true, "kinetic_energy": "O 93%", "motion": "stretches Nb–O"}, {"frequency_cm-1": 432, "symmetry": "A1", "relative_intensity": null, "raman_active": true, "kinetic_energy": "O 87%"}, {"frequency_cm-1": 438, "symmetry": "E (⊥ c)", "relative_intensity": 97, "raman_active": true, "kinetic_energy": "O 96%", "motion": "stretches Nb–O"}, {"frequency_cm-1": 442, "symmetry": "A2 (∥ c)", "relative_intensity": 18, "raman_active": false, "kinetic_energy": "O 85%, Nb 15%"}, {"frequency_cm-1": 459, "symmetry": "A2 (∥ c)", "relative_intensity": 2, "raman_active": false, "kinetic_energy": "O 82%, Nb 18%"}, {"frequency_cm-1": 460, "symmetry": "A1", "relative_intensity": null, "raman_active": true, "kinetic_energy": "O 89%"}, {"frequency_cm-1": 469, "symmetry": "A1", "relative_intensity": null, "raman_active": true, "kinetic_energy": "O 88%"}, {"frequency_cm-1": 470, "symmetry": "E (⊥ c)", "relative_intensity": 18, "raman_active": true, "kinetic_energy": "O 97%", "motion": "stretches Nb–O"}, {"frequency_cm-1": 475, "symmetry": "A1", "relative_intensity": null, "raman_active": true, "kinetic_energy": "O 92%"}, {"frequency_cm-1": 482, "symmetry": "A1", "relative_intensity": null, "raman_active": true, "kinetic_energy": "O 87%"}, {"frequency_cm-1": 487, "symmetry": "A2 (∥ c)", "relative_intensity": 7, "raman_active": false, "kinetic_energy": "O 51%, Nb 49%"}, {"frequency_cm-1": 504, "symmetry": "A2 (∥ c)", "relative_intensity": 63, "raman_active": false, "kinetic_energy": "O 86%", "motion": "stretches Nb–O"}, {"frequency_cm-1": 519, "symmetry": "E (⊥ c)", "relative_intensity": 12, "raman_active": true, "kinetic_energy": "O 92%", "motion": "stretches Nb–O"}, {"frequency_cm-1": 525, "symmetry": "E (⊥ c)", "relative_intensity": 44, "raman_active": true, "kinetic_energy": "O 95%", "motion": "stretches Nb–O"}, {"frequency_cm-1": 540, "symmetry": "A2 (∥ c)", "relative_intensity": 5, "raman_active": false, "kinetic_energy": "O 98%", "motion": "stretches Nb–O"}, {"frequency_cm-1": 547, "symmetry": "A1", "relative_intensity": null, "raman_active": true, "kinetic_energy": "O 99%", "motion": "stretches Nb–O"}, {"frequency_cm-1": 553, "symmetry": "A2 (∥ c)", "relative_intensity": 5, "raman_active": false, "kinetic_energy": "O 99%", "motion": "stretches Nb–O"}, {"frequency_cm-1": 561, "symmetry": "E (⊥ c)", "relative_intensity": 0, "raman_active": true, "kinetic_energy": "O 92%", "motion": "stretches Nb–O"}, {"frequency_cm-1": 568, "symmetry": "A1", "relative_intensity": null, "raman_active": true, "kinetic_energy": "O 96%"}, {"frequency_cm-1": 569, "symmetry": "A2 (∥ c)", "relative_intensity": 8, "raman_active": false, "kinetic_energy": "O 98%", "motion": "stretches Nb–O"}, {"frequency_cm-1": 594, "symmetry": "A2 (∥ c)", "relative_intensity": 32, "raman_active": false, "kinetic_energy": "O 94%", "motion": "stretches Nb–O"}, {"frequency_cm-1": 599, "symmetry": "E (⊥ c)", "relative_intensity": 11, "raman_active": true, "kinetic_energy": "O 93%", "motion": "stretches Nb–O"}, {"frequency_cm-1": 605, "symmetry": "E (⊥ c)", "relative_intensity": 1, "raman_active": true, "kinetic_energy": "O 97%", "motion": "stretches Nb–O"}, {"frequency_cm-1": 608, "symmetry": "E (⊥ c)", "relative_intensity": 0, "raman_active": true, "kinetic_energy": "O 96%", "motion": "stretches Nb–O"}, {"frequency_cm-1": 629, "symmetry": "E (⊥ c)", "relative_intensity": 3, "raman_active": true, "kinetic_energy": "O 99%", "motion": "stretches Nb–O"}, {"frequency_cm-1": 636, "symmetry": "E (⊥ c)", "relative_intensity": 16, "raman_active": true, "kinetic_energy": "O 98%", "motion": "stretches Nb–O"}, {"frequency_cm-1": 645, "symmetry": "E (⊥ c)", "relative_intensity": 0, "raman_active": true, "kinetic_energy": "O 97%", "motion": "stretches Nb–O"}, {"frequency_cm-1": 658, "symmetry": "E (⊥ c)", "relative_intensity": 2, "raman_active": true, "kinetic_energy": "O 97%", "motion": "stretches Nb–O"}, {"frequency_cm-1": 770, "symmetry": "A1", "relative_intensity": null, "raman_active": true, "kinetic_energy": "O 90%", "motion": "stretches Nb–O"}, {"frequency_cm-1": 836, "symmetry": "E (⊥ c)", "relative_intensity": 24, "raman_active": true, "kinetic_energy": "O 99%", "motion": "stretches Nb–O"}, {"frequency_cm-1": 840, "symmetry": "A1", "relative_intensity": null, "raman_active": true, "kinetic_energy": "O 99%", "motion": "stretches Nb–O"}, {"frequency_cm-1": 841, "symmetry": "A2 (∥ c)", "relative_intensity": 5, "raman_active": false, "kinetic_energy": "O 95%", "motion": "stretches Nb–O"}, {"frequency_cm-1": 849, "symmetry": "E (⊥ c)", "relative_intensity": 6, "raman_active": true, "kinetic_energy": "O 100%", "motion": "stretches Nb–O"}, {"frequency_cm-1": 857, "symmetry": "E (⊥ c)", "relative_intensity": 2, "raman_active": true, "kinetic_energy": "O 99%", "motion": "stretches Nb–O"}, {"frequency_cm-1": 904, "symmetry": "E (⊥ c)", "relative_intensity": 0, "raman_active": true, "kinetic_energy": "O 98%", "motion": "stretches Nb–O"}, {"frequency_cm-1": 921, "symmetry": "A2 (∥ c)", "relative_intensity": 28, "raman_active": false, "kinetic_energy": "O 89%", "motion": "stretches Nb–O"}, {"frequency_cm-1": 978, "symmetry": "A1", "relative_intensity": null, "raman_active": true, "kinetic_energy": "O 93%", "motion": "stretches Nb–O"}]}, "ground_state": {"method": "r²SCAN", "program": "dft", "energy_above_hull_meV_per_atom": 0, "magnetic_order": "none"}, "notes_on_the_results": {"notes": ["The second strongest line, at 143 cm⁻¹, is 97% as strong as the strongest, so a small error could make them change places.", "The Born charges, as means over directions and each element's atoms, are 4.41 for La, 7.63 for Nb and −3.04 for O. A line's dipole needn't follow from the mean Born charges, since their principal values run from 6.62 to 9.82 for Nb and from −6.46 to −0.96 for O.", "In this method a strain lowers the structure's energy, so it is mechanically unstable, and these values are for it undistorted."]}, "run_times": {"this_property": ["r²SCAN DFPT Γ-point phonons, permittivity and Born charges with their ground state (54 atoms, 36 k-points, further k-points of its own for the field's response): 8.1 min on 16 vCPUs (AMD EPYC)."]}}